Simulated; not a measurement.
{"formula": "La3SiSb", "space_group": "Cmmm", "property": "relaxed structure and formation energy", "method": {"name": "r²SCAN+rVV10", "program": "dft"}, "notes": ["A learned potential took the relaxation's first steps, and DFT finished it. No distortion of lower symmetry was looked for, except any that an order of spins or orbitals brings, so the crystal may be unstable against one.", "The values with spin–orbit coupling rest on a further run, with no atom moved. All the others leave it out.", "The hull is built from a list of measured and predicted phases of these elements, in the same method. Most of those were relaxed by a learned potential and then loosely by DFT, which in a few left the potential's cell as it was.", "The states at the Fermi level are averaged over about 0.1 eV.", "A label such as La1 counts that element's sites, in the structure's order.", "The formation energy is relative to double hcp La, diamond Si and rhombohedral Sb.", "Our list of phases has no other structure of this formula, so none was compared."], "values": {"formation_energy_eV_per_atom": -0.976, "energy_above_hull_meV_per_atom": 35, "cohesive_energy_eV_per_atom": 5.04, "band_gap_eV": 0.0, "states_at_fermi_level_per_eV_per_atom": 0.45, "unenhanced_sommerfeld_coefficient_mJ_per_K2_per_mol_of_atoms": 1.06, "density_g_per_cm3": 6.12, "volume_Å3_per_atom": 30.74, "magnetic_order": "none", "formation_energy_with_spin_orbit_eV_per_atom": -0.978, "band_gap_with_spin_orbit_eV": 0.0, "states_at_fermi_level_with_spin_orbit_per_eV_per_atom": 0.45, "dimensions_of_bonding": 3, "is_polar": false, "nearest_neighbours_Å": {"La–Si": 3.08, "La–Sb": 3.22}, "neighbours": {"La1": "2 Si at 3.21 Å, 2 Sb at 3.22 Å and 8 La (4 at 3.83 and 4 at 3.93 Å)", "La2": "2 Si at 3.08 Å (88° apart), 4 Sb at 3.42 Å and 5 La (4 at 3.83 and 1 at 3.88 Å)", "La3": "4 Si at 3.27 Å, 5 La (1 at 3.27 and 4 at 3.93 Å) and 2 Sb at 3.30 Å", "Si": "8 La (2 at 3.08, 2 at 3.21 and 4 at 3.27 Å)", "Sb": "8 La (2 at 3.22, 2 at 3.30 and 4 at 3.42 Å)"}, "shortest_distances_of_other_pairs_Å": {"Sb–Sb": 3.66, "Si–Si": 3.7}, "lowest_mixture_of_other_formulas": [{"formula": "La5SiSb2", "space_group": "Pnma", "share_of_atoms": 0.64, "formation_energy_eV_per_atom": -1.056, "structure_is_by_analogy": true}, {"formula": "La4Si3", "space_group": "I-43d", "share_of_atoms": 0.28, "formation_energy_eV_per_atom": -0.764, "structure_is_by_analogy": true}, {"formula": "LaSb", "space_group": "Fm-3m", "share_of_atoms": 0.08, "formation_energy_eV_per_atom": -1.52, "structure_is_from": "the Materials Project"}], "energy_above_that_mixture_meV_per_atom": 35}, "structure": {"cell": {"a": 12.011, "b": 11.971, "c": 4.276}, "sites": [["La", "4e", 0.25, 0.25, 0], ["La", "4h", 0.1615, 0, 0.5], ["La", "4j", 0, 0.3633, 0.5], ["Si", "4g", 0.346, 0, 0], ["Sb", "4i", 0, 0.1529, 0]], "relaxed_in": "r²SCAN+rVV10", "before_relaxation": {"source": "a calculated one, made by putting other elements into a structure from the Materials Project or the Crystallography Open Database and relaxing it with the learned potential PET-OMat", "space_group": "Cmmm", "cell": {"a": 11.995, "b": 12.013, "c": 4.284}, "sites": [["La", "4e", 0.25, 0.25, 0], ["La", "4h", 0.1641, 0, 0.5], ["La", "4j", 0, 0.3633, 0.5], ["Si", "4g", 0.3482, 0, 0], ["Sb", "4i", 0, 0.152, 0]]}}, "notes_on_the_results": {"notes": ["No lower state came from starting with parallel or opposed spins. The first, coarse run had moments, which died in the relaxation."], "on_the_method": {"known_error": "On compounds with a large volume per atom in our tests, it missed measured formation enthalpies by 0.06 eV per atom and volumes by 1.7% on average. Its competing phases and elements may have used any of our builds. Put on one zero, their energies agreed within 0.13 meV per atom in nine of ten, but about one magnetic run in fifty ended in another state."}}, "run_times": {"relaxation_and_ground_state": ["r²SCAN+rVV10 single point, 3 runs (10 atoms): from 20 s (168 k-points, light settings) to 24 s (40 k-points, spin-polarised) on 4 vCPUs (AMD EPYC), summing to 66 s.", "r²SCAN+rVV10 single point, 9 runs: from 9 s (10 atoms, 168 k-points, spin-polarised, light settings) to 24 s (20 atoms, 84 k-points, spin-polarised, light settings) on 16 vCPUs (AMD EPYC), summing to 2.4 min.", "r²SCAN+rVV10 relaxation, 2 runs (10 atoms, 108 k-points, spin-polarised, 6 steps): 23 to 40 s each on 16 vCPUs (AMD EPYC).", "r²SCAN+rVV10 single point with band energies (10 atoms, 168 k-points, bands at 118 k-points): 16 s on 16 vCPUs (AMD EPYC).", "r²SCAN+rVV10 single point with density of states (10 atoms, 64 k-points, 512-point k-mesh for the density of states): 14 s on 16 vCPUs (AMD EPYC).", "r²SCAN+rVV10+SOC single point with density of states (10 atoms, 64 k-points, 512-point k-mesh for the density of states): 40 s on 16 vCPUs (AMD EPYC).", "Together these used 79 vCPU-minutes."]}}